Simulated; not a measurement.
{"formula": "La2FeSbO7", "space_group": "Imma", "property": "effective masses", "method": {"name": "r²SCAN+U without spin–orbit coupling or phonons, as the bare bands' conductivity masses, averaged over each edge's carriers at 300 K", "program": "The DFT code and BoltzTraP2 26.3.1"}, "notes": ["A carrier's mass is the harmonic mean over directions.", "The distance to the next band is the least at one k-point, among the states within 0.1 eV of the edge.", "The moments are held in their order, which a real crystal may have lost at 300 K. Another order, even of nearly the same energy, can halve or double a heavy mass.", "These masses can depend strongly on the U, and with the same U two codes differed by a quarter in one of our tests. Real carriers in such a crystal may hop as small polarons, which are left out.", "Coordinates of k are in the reciprocal axes of the conventional cell.", "The remaining notes are on the crystal's structure and ground state.", "In our tests on oxides, the gap in r²SCAN with a U missed measured ones by 0.5 eV on average, and was about as often too wide as too narrow.", "r²SCAN+U can choose the wrong magnetic order, or give one to a crystal that really has none."], "caution": "Some of these results are doubtful; see the notes after them.", "structure": {"cell": {"a": 7.45, "b": 7.532, "c": 10.566}, "sites": [["La", "4a", 0, 0, 0], ["La", "4c", 0.25, 0.25, 0.25], ["Fe", "4d", 0.25, 0.25, 0.75], ["Sb", "4b", 0, 0, 0.5], ["O", "4e", 0, 0.25, 0.1262], ["O", "4e", 0, 0.25, 0.4282], ["O", "4e", 0, 0.25, 0.8298], ["O", "16j", 0.1957, 0.0422, 0.6241]], "relaxed_in": "r²SCAN+U (U = 2.5 eV on Fe)", "starting_structure": "a guess, made by putting other elements into another crystal's structure, and relaxing or resizing it with learned potentials"}, "values": {"electron_mass_mₑ": 2.1, "electron_masses_by_direction_mₑ": {"along c": 1.8, "along a": 2.1, "along b": 2.4}, "electron_density_of_states_mass_mₑ": 1.7, "effective_density_of_conduction_states_at_300_K_per_cm3": 5.4e+19, "conduction_bottom_at": "Γ", "distance_to_the_next_conduction_band_of_its_spin_eV": 0.27, "hole_mass_mₑ": 3.2, "hole_masses_by_direction_mₑ": {"along a": 1.8, "along b": 4.5, "along c": 5.5}, "hole_density_of_states_mass_mₑ": 6.5, "effective_density_of_valence_states_at_300_K_per_cm3": 4.1e+20, "valence_top_at": "near k = (0.5, 0.44, 0.47)", "distance_to_the_next_valence_band_of_its_spin_eV": 0.29}, "ground_state": {"method": "r²SCAN+U", "program": "dft", "energy_above_hull_meV_per_atom": 18, "magnetic_order": "antiferromagnetic"}, "notes_on_the_results": {"on_the_method": {"known_error": "We have no test on magnets or on bands as narrow as its holes', whose masses depend strongly on the functional and the U, and whose real carriers often hop as small polarons."}}, "run_times": {"this_property": ["r²SCAN+U single point with band energies, 6 runs (22 atoms, 5×5×5 k-mesh, spin-polarised): from 18 s (bands at 1 k-point) to 74 s (bands at 291 k-points) on 16 vCPUs (AMD EPYC), summing to 5.3 min.", "BoltzTraP2, band interpolation and Boltzmann transport (22 atoms, 10 bands, 572 irreducible k-points): 9 s on 4 vCPUs (AMD EPYC).", "Together these used 85 vCPU-minutes."]}}